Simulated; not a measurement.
{"formula": "KBiF6", "space_group": "P4_2/mcm", "property": "lattice thermal conductivity", "of": {"temperature_K": 300}, "method": {"name": "harmonic phonons by finite displacements in r²SCAN", "program": "Our DFT code for the forces and phonopy 4.13 for the interpolation, with our own scripts for the force constants and sums", "known_error": "In our tests of r²SCAN, 11 of 136 crystals with a measured structure had an imaginary mode, and in 7 crystals whose lowest mode was at 20i to 73i cm⁻¹, VASP's lay within 9 cm⁻¹ of it."}, "notes": ["The vibrations are calculated without spin–orbit coupling, which can shift them with such heavy atoms.", "The remaining notes are on the crystal's structure and ground state.", "The gap of a halide in r²SCAN is typically 25 to 35% too narrow, by our tests."], "caution": "Some of these results are doubtful; see the notes after them.", "values": {"conductivity_W_per_m_K": null}, "structure": {"cell": {"a": 5.398, "c": 9.637}, "sites": [["K", "2b", 0, 0, 0.25], ["Bi", "2c", 0.5, 0.5, 0], ["F", "4i", 0.2363, 0.2363, 0], ["F", "8o", 0.3119, 0.3119, 0.3556]], "relaxed_in": "r²SCAN", "starting_structure": "a calculated one from the Materials Project"}, "ground_state": {"method": "r²SCAN", "program": "our DFT code", "energy_above_hull_meV_per_atom": 5, "magnetic_order": "none"}, "notes_on_the_results": {"notes": ["No conductivity was calculated, since the Boltzmann equation needs every phonon to be real.", "There are imaginary modes at 2 of the 6 wavevectors that were calculated. The lowest calculated mode is 31i cm⁻¹ at Γ. It has 100% of its kinetic energy on F, and moves the atoms mostly perpendicular to c. F moves furthest. So the crystal would distort at 0 K, unless zero-point motion prevents it. Heat can make such a structure stable, which harmonic phonons can't show.", "The remaining notes are on the crystal's structure and ground state.", "The crystal's relaxation began in space group P-4c2 with 16 atoms in the primitive cell, and ended within 0.03 Å of the higher symmetry of space group P4_2/mcm.", "The crystal lies 5 meV per atom above another structure of this formula, one built by analogy with a form of RbBiF₆, in space group R-3."]}, "run_times": {"this_property": ["Our DFT code, r²SCAN single point, 11 runs (16 atoms, 64 k-points): 18 to 31 s each on 4 vCPUs (AMD EPYC), summing to 5.1 min.", "Our DFT code, r²SCAN single point, 27 runs (32 atoms, 32 k-points): 14 to 22 s each on 16 vCPUs (AMD EPYC), summing to 8.1 min.", "Our DFT code, r²SCAN DFPT permittivity and Born charges with their ground state (16 atoms, 36 k-points, further k-points of its own for the field's response): 18 s on 16 vCPUs (AMD EPYC).", "phonopy, phonon spectrum and thermal properties from given force constants (16 atoms): 3 s on 4 vCPUs (AMD EPYC).", "phonopy, phonon density of states from given force constants (16 atoms): 2 s on 4 vCPUs (AMD EPYC).", "Together these used 2.6 vCPU-hours."]}}